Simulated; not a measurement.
{"formula": "Mg2ZnO3", "space_group": "P-3m1", "property": "core-level binding energy in X-ray photoemission", "of": {"line": "O 1s"}, "method": {"name": "HSE06 without the valence electrons' spin–orbit coupling, with a core electron taken out of one atom in a supercell of 54 atoms, and the valence electrons relaxed (ΔSCF)", "program": "dft", "known_error": "In our tests without moments, this calculation in HSE06 missed 25 measured lines of B to Ti by 0.45 eV on average, mostly on the low side."}, "notes": ["The hole leaves the supercell charged. The DFT code adds 0.75 eV for its periodic images, with the electrons' permittivity of 3.4 to 3.5 that it gives in r²SCAN.", "Counted from the valence band's top, an energy tells as much of that top as of the atom's charge, and a spectrum that is counted from the Fermi level would lie higher.", "The sites of O are numbered as the structure lists them, and a value without a site is the mean over its atoms.", "The energies are the calculation's own, with no measured line to set their scale. In the supercell, the DFT code's search for a lower state of the electrons was off. Satellites, vibrations and surfaces are left out.", "The remaining notes are on the crystal's structure and ground state.", "The gap in r²SCAN is typically 20 to 30% too narrow, by our tests."], "caution": "The crystal's structure or ground state is in some doubt; see the notes after the results.", "structure": {"cell": {"a": 2.991, "c": 7.307}, "sites": [["Mg", "2d", "1/3", "2/3", 0.3341], ["Zn", "1a", 0, 0, 0], ["O", "1b", 0, 0, 0.5], ["O", "2d", "1/3", "2/3", 0.8283]], "relaxed_in": "r²SCAN", "starting_structure": "a calculated one from the Materials Project"}, "values": {"binding_energy_from_the_valence_band_top_eV": 526.84, "binding_energy_from_the_valence_band_top_by_site_eV": {"O1": 526.88, "O2": 526.82}, "counted_from": "the valence band's top"}, "ground_state": {"method": "r²SCAN", "program": "dft", "energy_above_hull_meV_per_atom": 34, "magnetic_order": "none"}, "notes_on_the_results": {"notes": ["The same calculation in plain r²SCAN gives a mean of 528.41 eV. Part of that difference is the core's own, and alike in all of the element's crystals.", "The remaining notes are on the crystal's structure and ground state.", "Learned potentials relaxed some other structures of this formula and put them higher, and DFT didn't calculate them, so one may still be lower."]}, "run_times": {"this_property": ["HSE06 single point (6 atoms, 72 k-points): 8 s on 16 vCPUs (AMD EPYC).", "r²SCAN DFPT permittivity and Born charges with their ground state (6 atoms, 243 k-points, further k-points of its own for the field's response): 11 s on 4 vCPUs (AMD EPYC).", "pydefect, image-charge correction: 2 s on 4 vCPUs (AMD EPYC).", "HSE06 ΔSCF core-level binding energy from a ground state and a spin-polarised core-hole run, 2 runs (54 atoms, 2×2×2 k-mesh): 5.9 to 6.1 min each on 16 vCPUs (AMD EPYC).", "r²SCAN single point (6 atoms, 72 k-points): 5 s on 4 vCPUs (AMD EPYC).", "r²SCAN ΔSCF core-level binding energy from a ground state and a spin-polarised core-hole run, 2 runs (54 atoms, 2×2×2 k-mesh): 26 s each on 16 vCPUs (AMD EPYC).", "Together these used 3.5 vCPU-hours."]}}